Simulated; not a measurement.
{"formula": "Ba4Sm4Zn3PtO15", "space_group": "P6_3mc", "property": "Bader charges", "method": {"name": "r²SCAN, with Bader's analysis of the density", "program": "our DFT code", "known_error": "In our tests on ten compounds of lanthanides with 4f in the core, our DFT code's charge on the lanthanide was 0.03 to 0.08 e higher than VASP's, and no other element's differed by more."}, "notes": ["Sites are numbered by element in the order of the structure's list, and are given only where an element's atoms differ by 0.05 e or more.", "A Bader charge is not an oxidation state: in a salt it's usually smaller, and in an alloy it also counts how the atoms share the space.", "Our own script averages the atoms' charges, and gives any maximum of the density on a bond between two like atoms of a non-metal or metalloid to those atoms.", "The values leave out spin–orbit coupling.", "The remaining notes are on the crystal's structure and ground state.", "Sm is calculated as trivalent, with its 4f electrons held in the core, so their moment and levels are left out. Its PAW file is pslibrary's, regenerated with an added f projector that was set by agreement with VASP.", "Sm's empty 4f level may really lie below the conduction band, and narrow the gap.", "The gap in r²SCAN is usually too narrow, unless a real 4f level lies inside it.", "With spin–orbit coupling a gap in r²SCAN is usually too narrow, so it needn't be nearer the real one than the gap without.", "The ground state's values with spin–orbit coupling are our DFT code's without it, plus the changes that VASP finds in r²SCAN, since our DFT code can't add it with our PAW files that hold 4f electrons in the core."], "caution": "The crystal's structure or ground state is in some doubt; see the notes after the results.", "structure": {"cell": {"a": 11.676, "c": 6.721}, "sites": [["Ba", "2b", "1/3", "2/3", 0], ["Ba", "6c", 0.1722, 0.8278, 0.3172], ["Sm", "2a", 0, 0, 0.4964], ["Sm", "6c", 0.477, 0.523, 0.662], ["Zn", "6c", 0.1715, 0.8285, 0.8341], ["Pt", "2b", "1/3", "2/3", 0.4771], ["O", "6c", 0.0834, 0.9166, 0.7285], ["O", "6c", 0.2509, 0.7491, 0.6498], ["O", "6c", 0.4173, 0.5827, 0.3181], ["O", "12d", 0.057, 0.3954, 0.9616]], "relaxed_in": "r²SCAN", "starting_structure": "a measured one from the Crystallography Open Database"}, "values": {"mean_charges_e": {"Ba": 1.55, "Sm": 2.17, "Zn": 1.23, "Pt": 1.5, "O": -1.34}, "charges_of_unlike_sites_e": {"O1": -1.4, "O2": -1.26, "O3": -1.23, "O4": -1.39}, "mean_basin_volumes_Å3": {"Ba": 22.7, "Sm": 15.0, "Zn": 10.6, "Pt": 11.6, "O": 13.5}}, "ground_state": {"method": "r²SCAN", "program": "our DFT code", "energy_above_hull_meV_per_atom": 0, "magnetic_order_without_4f_moments": "none"}, "notes_on_the_results": {"notes": ["The remaining notes are on the crystal's structure and ground state.", "The ground state's band edges weren't searched for again with spin–orbit coupling, so its gap with that may be too wide."]}, "run_times": {"this_property": ["Our DFT code, r²SCAN single point with Bader charges (54 atoms, 96 k-points): 68 s on 16 vCPUs (AMD EPYC)."]}}